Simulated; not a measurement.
{"formula": "AgAlF5", "space_group": "Immm", "property": "phonon spectrum", "method": {"name": "harmonic phonons by finite displacements in r²SCAN", "program": "Our DFT code for the forces and phonopy 4.13 for the dynamical matrices, with our own scripts for the force constants, their interpolation and the sums", "known_error": "In our tests of r²SCAN, 11 of 136 crystals with a measured structure had an imaginary mode, and in 7 crystals whose lowest mode was at 20i to 73i cm⁻¹, VASP's lay within 9 cm⁻¹ of it. Those tests had phonopy's usual interpolation, and not this one, which hasn't been tested against measurement. It's least sure for the softest sound waves, which it can make too stiff or too soft, above all in layers, chains or molecules."}, "notes": ["The force constants are from frozen waves at 6 distinct wavevectors, on a superlattice that is at least 7 Å across.", "Its magnetic state has less symmetry than its space group, as has any distortion that comes with it, which can split modes, and where it makes two kinds of one named point, the softer is listed.", "The LO–TO splitting is from Born charges and ε∞ found by perturbation theory in our DFT code with PBEsol+U, on the crystal as relaxed in PBEsol+U, with a U of 5 eV on Ag, so the longitudinal modes and the highest frequency are less sure than the rest.", "The optical frequencies at Γ are without the shift of the longitudinal modes.", "The zone's boundary is listed only where a wave doubles the cell.", "A negative frequency is an imaginary one.", "Wavevectors q are in the reciprocal axes of the conventional cell.", "The remaining notes are on the crystal's structure and ground state.", "r²SCAN can choose the wrong magnetic order, or give one to a crystal that really has none."], "caution": "Some of these results are doubtful; see the notes after them.", "structure": {"cell": {"a": 3.649, "b": 6.439, "c": 7.669}, "sites": [["Ag", "2a", 0, 0, 0], ["Al", "2c", 0.5, 0.5, 0], ["F", "2d", 0.5, 0, 0.5], ["F", "4h", 0, 0.279, 0.5], ["F", "4i", 0, 0, 0.2656]], "relaxed_in": "r²SCAN", "starting_structure": "a calculated one from the Alexandria database"}, "values": {"has_imaginary_modes": true, "most_imaginary_frequency_cm-1": -122, "most_imaginary_at": "q = (0, 1/2, 1/2)", "highest_frequency_cm-1": 736, "optical_frequencies_at_gamma_cm-1": [-68, 137, 139, 143, 167, 187, 215, 234, 239, 283, 337, 372, 432, 440, 577, 592, 603, 611], "highest_longitudinal_frequency_at_gamma_cm-1": 736, "frequencies_at_zone_boundary_cm-1": {"q = (0, 1/2, 1/2)": [-122, 61, 96, 109, 134, 137, 178, 181, 183, 187, 219, 280, 296, 318, 372, 419, 428, 596, 603, 616, 718], "q = (1/2, 1/2, 0)": [-64, 56, 76, 90, 125, 165, 169, 190, 206, 269, 307, 308, 344, 344, 376, 422, 501, 542, 588, 600, 645], "q = (1/2, 0, 1/2)": [12, 45, 77, 106, 156, 171, 175, 181, 197, 270, 309, 314, 325, 364, 386, 436, 478, 530, 543, 631, 654], "q = (0, 0, 1)": [73, 79, 79, 81, 123, 128, 141, 163, 191, 205, 223, 236, 257, 342, 382, 468, 509, 580, 591, 603, 611]}, "dispersion_cm-1": {"(ζ, 0, 0)": {"ζ = 0": [-68, 0, 0, 0, 139, 143, 151, 167, 187, 215, 236, 239, 283, 372, 416, 432, 440, 579, 592, 611, 672], "ζ = 1/4*": [-53, 29, 35, 69, 105, 128, 166, 180, 219, 278, 278, 290, 298, 354, 427, 430, 445, 554, 575, 595, 675], "ζ = 1/2*": [-42, 25, 45, 92, 125, 165, 170, 197, 212, 267, 306, 314, 324, 365, 425, 435, 493, 534, 549, 597, 650], "ζ = 3/4*": [45, 55, 64, 102, 131, 133, 166, 173, 206, 259, 275, 275, 282, 365, 418, 450, 479, 542, 559, 595, 656], "ζ = 1": [73, 79, 79, 81, 123, 128, 141, 163, 191, 205, 223, 236, 257, 342, 382, 468, 509, 580, 591, 603, 611]}, "(0, ζ, 0)": {"ζ = 0": [-68, 0, 0, 0, 137, 143, 167, 185, 192, 215, 235, 239, 283, 338, 379, 432, 440, 592, 603, 611, 701], "ζ = 1/4*": [-64, -51, 25, 67, 103, 148, 166, 181, 188, 212, 240, 267, 279, 330, 378, 434, 442, 596, 603, 611, 700], "ζ = 1/2*": [-108, 29, 57, 93, 113, 152, 152, 165, 191, 207, 240, 271, 296, 318, 380, 433, 458, 601, 602, 610, 681], "ζ = 3/4*": [-61, 58, 79, 96, 107, 128, 152, 164, 192, 204, 238, 259, 262, 335, 383, 466, 467, 596, 603, 605, 635], "ζ = 1": [73, 79, 79, 81, 123, 128, 141, 163, 191, 205, 223, 236, 257, 342, 382, 468, 509, 580, 591, 603, 611]}, "(0, 0, ζ)": {"ζ = 0": [-68, 0, 0, 0, 137, 139, 143, 167, 187, 218, 234, 263, 283, 337, 372, 440, 450, 577, 603, 611, 736], "ζ = 1/4*": [-49, 18, 20, 93, 128, 137, 143, 173, 185, 219, 232, 247, 280, 338, 374, 438, 447, 577, 603, 611, 730], "ζ = 1/2*": [39, 44, 55, 117, 131, 143, 167, 178, 184, 198, 222, 227, 273, 340, 379, 426, 467, 579, 603, 607, 704], "ζ = 3/4*": [59, 70, 83, 116, 126, 126, 142, 172, 187, 200, 224, 232, 263, 341, 382, 444, 493, 580, 595, 603, 653], "ζ = 1": [73, 79, 79, 81, 123, 128, 141, 163, 191, 205, 223, 236, 257, 342, 382, 468, 509, 580, 591, 603, 611]}}, "density_of_states": {"bin_width_cm-1": 40, "percent_of_modes": [2, 8, 7, 9, 11, 6, 8, 7, 3, 7, 6, 3, 1, 4, 6, 4, 4, 1, 0], "percent_imaginary": 2.6}, "mean_frequency_cm-1": null, "zero_point_energy_meV_per_atom": null, "vibrational_entropy_J_per_K_mol_atoms": null, "isochoric_heat_capacity_J_per_K_mol_atoms": null}, "ground_state": {"method": "r²SCAN", "program": "our DFT code", "energy_above_hull_meV_per_atom": 61, "magnetic_order": "antiferromagnetic"}, "notes_on_the_results": {"notes": ["For the interpolation, each force constant, apart from the dipoles' part, which is summed by Ewald's method, is shared among its pair's periodic images, with weights that fall as the seventh power of their distance, and the shares are then adjusted to meet Born and Huang's conditions of rotational invariance and zero stress. That leaves the modes at the superlattice's own wavevectors as they were calculated.", "There are imaginary modes at 4 of the 6 wavevectors that were calculated. The lowest calculated mode is 122i cm⁻¹ at q = (0, 1/2, 1/2). It has 82% of its kinetic energy on F and 18% on Al, and moves the atoms mostly along a. F moves furthest. So the crystal would distort at 0 K, unless zero-point motion prevents it. Heat can make such a structure stable, which harmonic phonons can't show.", "The sums over the modes don't count as values, since they need every mode to be real. With every imaginary mode, which is 2.6% of all, taken as a real one of the same size, the sums over the zone give a mean frequency of 297 cm⁻¹, a zero-point energy of 55.3 meV per atom, and at 298 K an entropy of 25.4 and a heat capacity of 20.4 J/(K·mol of atoms). The lowest gap in the spectrum runs from 509 to 518 cm⁻¹.", "The forces are those of its calculated antiferromagnetic order at 0 K.", "The dispersion's lines are in the reciprocal axes of the conventional cell, and run from Γ up to the wave that doubles the primitive cell. A point with * is interpolated, which is least sure for the lowest branches, and can make a real mode imaginary, or an imaginary one real. At ζ = 0 the longitudinal modes have their shift for that direction. On a superlattice under 10 Å across, a low mode with * can be off by half or more, as one was in our test of HfVGe. The moments make some equivalent directions unlike. Each line is only one of those, and its indices don't say which.", "The remaining notes are on the crystal's structure and ground state.", "Without a U, the gap in r²SCAN of a compound with moments on an open d shell can be several times too narrow."]}, "run_times": {"this_property": ["Our DFT code, r²SCAN single point, 71 runs (spin-polarised): from 15 s (14 atoms, 320 k-points) to 58 s (28 atoms, 160 k-points) on 16 vCPUs, summing to 37 min.", "Our DFT code, PBEsol+U single point, 4 runs (14 atoms, spin-polarised): from 6 s (32 k-points, light settings) to 8 s (54 k-points) on 4 vCPUs (AMD EPYC), summing to 29 s.", "Our DFT code, PBEsol+U single point (14 atoms, 200 k-points, spin-polarised): 9 s on 16 vCPUs (AMD EPYC).", "Our DFT code, PBEsol+U search for the lowest filling of the orbitals, 2 runs (14 atoms, 18 k-points, spin-polarised, light settings): 4 to 10 s each on 4 vCPUs (AMD EPYC).", "Our DFT code, PBEsol+U relaxation (14 atoms, 54 k-points, spin-polarised, 11 steps): 17 s on 16 vCPUs (AMD EPYC).", "Our DFT code, PBEsol+U single point with band energies, 2 runs (14 atoms, 200 k-points, spin-polarised): 11 s (bands at 70 k-points) and 16 s (bands at 91 k-points) on 16 vCPUs.", "Our DFT code, PBEsol+U DFPT permittivity and Born charges with their ground state (14 atoms, 75 k-points, further k-points of its own for the field's response, spin-polarised): 22 s on 16 vCPUs (AMD EPYC).", "phonopy, phonon spectrum and thermal properties from given force constants (7 atoms): 3 s on 4 vCPUs (Intel Xeon).", "phonopy, phonon spectrum and thermal properties from given force constants (7 atoms): 18 s on 1 vCPU (Intel Xeon).", "phonopy, phonon density of states from given force constants (7 atoms): 7 s on 1 vCPU (Intel Xeon).", "phonopy, phonon dispersion from given force constants (7 atoms): 1 s on 1 vCPU (Intel Xeon).", "Together these used 10 vCPU-hours."]}}